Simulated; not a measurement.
{"formula": "K5CuTeS2", "space_group": "P4/mmm", "property": "relaxed structure and formation energy", "method": {"name": "r²SCAN+rVV10", "program": "dft"}, "notes": ["A learned potential took the relaxation's first steps, and DFT finished it. No distortion of lower symmetry was looked for, except any that an order of spins or orbitals brings, so the crystal may be unstable against one.", "The values with spin–orbit coupling rest on a further run, with no atom moved. All the others leave it out.", "The hull is built from a list of measured and predicted phases of these elements, in the same method. Most of those were relaxed by a learned potential and then loosely by DFT, which in a few left the potential's cell as it was.", "In our tests the cohesive energies of 22 transition metals missed by 0.4 eV per atom on average, and a compound carries its elements' errors in proportion.", "A label such as K1 counts that element's sites, in the structure's order.", "The formation energy is relative to bcc K, fcc Cu, trigonal Te and orthorhombic S₈.", "Our list of phases has no other structure of this formula, so none was compared.", "r²SCAN+rVV10 puts Cu's and Ag's filled d levels too high, so such a compound's gap is typically 0.6 to 1.1 eV too narrow, and can close."], "structure": {"cell": {"a": 5.939, "c": 10.17}, "sites": [["K", "1a", 0, 0, 0], ["K", "4i", 0, 0.5, 0.2366], ["Cu", "1b", 0, 0, 0.5], ["Te", "1c", 0.5, 0.5, 0], ["S", "2g", 0, 0, 0.2933]], "relaxed_in": "r²SCAN+rVV10", "before_relaxation": {"source": "a calculated one from the Alexandria database", "space_group": "P4/mmm", "cell": {"a": 6.015, "c": 10.298}, "sites": [["K", "1a", 0, 0, 0], ["K", "4i", 0, 0.5, 0.2371], ["Cu", "1b", 0, 0, 0.5], ["Te", "1c", 0.5, 0.5, 0], ["S", "2g", 0, 0, 0.2934]]}}, "values": {"formation_energy_eV_per_atom": -1.036, "energy_above_hull_meV_per_atom": 85, "cohesive_energy_eV_per_atom": 2.97, "band_gap_eV": 1.78, "gap_is_direct": false, "least_direct_gap_eV": 1.84, "density_g_per_cm3": 2.09, "volume_Å3_per_atom": 39.85, "magnetic_order": "none", "formation_energy_with_spin_orbit_eV_per_atom": -1.034, "band_gap_with_spin_orbit_eV": 1.72, "least_direct_gap_with_spin_orbit_eV": 1.8, "dimensions_of_bonding": 3, "is_polar": false, "nearest_neighbours_Å": {"Cu–S": 2.1, "K–S": 2.98, "K–Te": 3.82}, "neighbours": {"K1": "2 S at 2.98 Å (180° apart), 8 K at 3.82 Å and 4 Te at 4.20 Å [KS₂Te₄ octahedron, uneven bonds]", "K2": "2 S at 3.02 Å (158° apart), 2 K at 3.82 Å and 2 Te at 3.82 Å [KS₂Te₂, with angles of 97, 102 and 158°]", "Cu": "2 S at 2.10 Å (180° apart)", "Te": "12 K (8 at 3.82 and 4 at 4.20 Å) [TeK₁₂ cuboctahedron]", "S": "1 Cu at 2.10 Å and 5 K (1 at 2.98 and 4 at 3.02 Å) [SCuK₅ octahedron, angles 79 to 101°]"}, "shortest_distances_of_other_pairs_Å": {"K–Cu": 4.0}, "lowest_mixture_of_other_formulas": [{"formula": "K3CuS2", "space_group": "R-3c", "share_of_atoms": 0.667, "formation_energy_eV_per_atom": -1.08, "structure_is_by_analogy": true}, {"formula": "K2Te", "space_group": "Fm-3m", "share_of_atoms": 0.333, "formation_energy_eV_per_atom": -1.205, "structure_is_from": "the Materials Project"}], "energy_above_that_mixture_meV_per_atom": 85}, "notes_on_the_results": {"notes": ["No moments survive from a start with parallel spins.", "The band gap is indirect, from Z to Γ. The least direct gap lies at Γ."], "on_the_method": {"known_error": "On compounds with a large volume per atom in our tests, it missed measured formation enthalpies by 0.06 eV per atom and volumes by 1.7% on average. Its competing phases and elements may have used any of our builds. Put on one zero, their energies agreed within 0.13 meV per atom in nine of ten, but about one magnetic run in fifty ended in another state."}}, "run_times": {"relaxation_and_ground_state": ["The learned potential PET-MAD, first guess at the structure, which DFT may not use (9 atoms): 35 s on 4 vCPUs (Intel Xeon).", "r²SCAN+rVV10 single point, 2 runs (9 atoms): 10 s (16 k-points) and 18 s (36 k-points, spin-polarised) on 4 vCPUs (Intel Xeon).", "r²SCAN+rVV10 relaxation (9 atoms, 36 k-points, 5 steps): 24 s on 4 vCPUs (Intel Xeon).", "r²SCAN+rVV10 relaxation (9 atoms, 128 k-points, 2 steps): 7 s on 16 vCPUs (Intel Xeon).", "r²SCAN+rVV10 single point with band energies, 3 runs (9 atoms, 36 k-points): from 14 s (bands at 12 k-points) to 31 s (bands at 42 k-points) on 4 vCPUs (Intel Xeon), summing to 59 s.", "r²SCAN+rVV10+SOC single point with band energies (9 atoms, 16 k-points, bands at 11 k-points): 11 s on 16 vCPUs (Intel Xeon).", "Together these used 15 vCPU-minutes."]}}